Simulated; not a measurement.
{"series": "Ions by the loss of Me from MMe2(NHMe), in the gas", "what_changes": "the central atom, M", "about": "These values are gathered from the members' own records, and the series may have further members that aren't given here. A pair of members is compared in the methods that have both. The methods disagree on it if two put it in opposite orders, each by more than any stated margin, and it's otherwise too close to tell if one is within that margin. Signs are counted likewise. A percentage is null where the mean size is within the margin. Agreement between methods doesn't show that they're right.", "quantities": [{"quantity": "the threshold at 0 K of dissociative attachment, with the electron on what is lost, in eV", "methods_and_checks": ["A threshold is the least energy that an electron has to bring for the parts at rest, with no barrier or resonance calculated, and a negative one means that the step gives out energy. Single points in PySCF, in a triple-zeta basis with diffuse functions (quadruple zeta for CCSD(T)), on ωB97X-D3(BJ) structures, with a shared spin–orbit shift and, unless the value is vertical, zero-point energy. A member may never have been made. Each ion has the lowest form that any start reached. Other isomers weren't searched for, and may lie lower. Thresholds of attachment aren't checked against measurements."], "members": [{"member": "e⁻ + BMe2(NHMe) → BMe(NHMe) + CH3⁻", "ωB97M-V": 4.41, "PBE0-D3(BJ)": 4.32, "r²SCAN-D4": 4.15, "B2GP-PLYP-D3(BJ)": 4.33, "CCSD(T)": 4.31}, {"member": "e⁻ + AlMe2(NHMe) → AlMe(NHMe) + CH3⁻", "ωB97M-V": 3.63, "PBE0-D3(BJ)": 3.49, "r²SCAN-D4": 3.41, "B2GP-PLYP-D3(BJ)": 3.53, "CCSD(T)": 3.51}, {"member": "e⁻ + GaMe2(NHMe) → GaMe(NHMe) + CH3⁻", "ωB97M-V": 3.23, "PBE0-D3(BJ)": 3.25, "r²SCAN-D4": 3.15, "B2GP-PLYP-D3(BJ)": 3.27, "CCSD(T)": 3.25}, {"member": "e⁻ + InMe2(NHMe) → InMe(NHMe) + CH3⁻", "ωB97M-V": 2.71, "PBE0-D3(BJ)": 2.7, "r²SCAN-D4": 2.56, "B2GP-PLYP-D3(BJ)": 2.69, "CCSD(T)": 2.68}, {"member": "e⁻ + SiMe2(NHMe) → SiMe(NHMe) + CH3⁻", "ωB97M-V": 1.85, "PBE0-D3(BJ)": 2.21, "r²SCAN-D4": 2.22, "B2GP-PLYP-D3(BJ)": 2.03, "CCSD(T)": 1.91}, {"member": "e⁻ + PMe2(NHMe) → PMe(NHMe) + CH3⁻", "ωB97M-V": 2.91, "PBE0-D3(BJ)": 2.91, "r²SCAN-D4": 2.77, "B2GP-PLYP-D3(BJ)": 2.88, "CCSD(T)": 2.88}, {"member": "e⁻ + AsMe2(NHMe) → AsMe(NHMe) + CH3⁻", "ωB97M-V": 2.55, "PBE0-D3(BJ)": 2.6, "r²SCAN-D4": 2.48, "B2GP-PLYP-D3(BJ)": 2.57, "CCSD(T)": 2.57}, {"member": "e⁻ + SbMe2(NHMe) → SbMe(NHMe) + CH3⁻", "ωB97M-V": 2.4, "PBE0-D3(BJ)": 2.46, "r²SCAN-D4": 2.33, "B2GP-PLYP-D3(BJ)": 2.42, "CCSD(T)": 2.41}], "agreement": {"margin": 0.05, "all methods": {"on_each_member's_sign": {"agree": 8, "disagree": 0}, "on_each_pair's_order": {"agree": 28, "disagree": 0}}, "PBE0-D3(BJ) against ωB97M-V": {"on_each_member's_sign": {"agree": 8, "disagree": 0}, "on_each_pair's_order": {"agree": 28, "disagree": 0}, "mean_difference": 0.0313, "mean_absolute_difference_as_percent_of_the_mean_size": 3.1, "mean_absolute_difference_in_changes_between_members_as_percent_of_their_mean_size": 16.9}, "r²SCAN-D4 against ωB97M-V": {"on_each_member's_sign": {"agree": 8, "disagree": 0}, "on_each_pair's_order": {"agree": 28, "disagree": 0}, "mean_difference": -0.0775, "mean_absolute_difference_as_percent_of_the_mean_size": 5.7, "mean_absolute_difference_in_changes_between_members_as_percent_of_their_mean_size": 20.8}, "B2GP-PLYP-D3(BJ) against ωB97M-V": {"on_each_member's_sign": {"agree": 8, "disagree": 0}, "on_each_pair's_order": {"agree": 28, "disagree": 0}, "mean_difference": 0.00375, "mean_absolute_difference_as_percent_of_the_mean_size": 2.1, "mean_absolute_difference_in_changes_between_members_as_percent_of_their_mean_size": 10.5}, "CCSD(T) against ωB97M-V": {"on_each_member's_sign": {"agree": 8, "disagree": 0}, "on_each_pair's_order": {"agree": 28, "disagree": 0}, "mean_difference": -0.0213, "mean_absolute_difference_as_percent_of_the_mean_size": 1.6, "mean_absolute_difference_in_changes_between_members_as_percent_of_their_mean_size": 7.8}}}, {"quantity": "the threshold at 0 K of dissociative ionisation, in eV", "methods_and_checks": ["A threshold is the least energy that an electron has to bring for the parts at rest, with no barrier or resonance calculated, and a negative one means that the step gives out energy. Single points in PySCF, in a triple-zeta basis with diffuse functions (quadruple zeta for CCSD(T)), on ωB97X-D3(BJ) structures, with a shared spin–orbit shift and, unless the value is vertical, zero-point energy. A member may never have been made. Each ion has the lowest form that any start reached. Other isomers weren't searched for, and may lie lower. The check that follows covers only the members that are marked as within it. On 16 measured thresholds of dissociative ionisation (of halomethanes, three hydrides and three carbonyls), ωB97M-V is off by a mean of 0.25 eV (2.1%), which passes the limit of 3% that was set beforehand, as do its trends."], "members": [{"member": "e⁻ + BMe2(NHMe) → BMe(NHMe)⁺ + CH3 + 2 e⁻", "ωB97M-V": 10.19, "PBE0-D3(BJ)": 10.22, "r²SCAN-D4": 10.04, "B2GP-PLYP-D3(BJ)": 10.12, "CCSD(T)": 10.29}, {"member": "e⁻ + AlMe2(NHMe) → AlMe(NHMe)⁺ + CH3 + 2 e⁻", "ωB97M-V": 9.85, "PBE0-D3(BJ)": 9.8, "r²SCAN-D4": 9.73, "B2GP-PLYP-D3(BJ)": 9.75, "CCSD(T)": 9.9}, {"member": "e⁻ + GaMe2(NHMe) → GaMe(NHMe)⁺ + CH3 + 2 e⁻", "ωB97M-V": 9.43, "PBE0-D3(BJ)": 9.34, "r²SCAN-D4": 9.29, "B2GP-PLYP-D3(BJ)": 9.34, "CCSD(T)": 9.51}, {"member": "e⁻ + InMe2(NHMe) → InMe(NHMe)⁺ + CH3 + 2 e⁻", "ωB97M-V": 8.89, "PBE0-D3(BJ)": 8.76, "r²SCAN-D4": 8.66, "B2GP-PLYP-D3(BJ)": 8.75, "CCSD(T)": 8.91}, {"member": "e⁻ + SiMe2(NHMe) → SiMe(NHMe)⁺ + CH3 + 2 e⁻", "ωB97M-V": 9.68, "PBE0-D3(BJ)": 9.73, "r²SCAN-D4": 9.58, "B2GP-PLYP-D3(BJ)": 9.63, "CCSD(T)": 9.76}, {"member": "e⁻ + PMe2(NHMe) → PMe(NHMe)⁺ + CH3 + 2 e⁻", "ωB97M-V": 9.31, "PBE0-D3(BJ)": 9.35, "r²SCAN-D4": 9.16, "B2GP-PLYP-D3(BJ)": 9.22, "CCSD(T)": 9.33}, {"member": "e⁻ + AsMe2(NHMe) → AsMe(NHMe)⁺ + CH3 + 2 e⁻", "ωB97M-V": 9.14, "PBE0-D3(BJ)": 9.12, "r²SCAN-D4": 8.95, "B2GP-PLYP-D3(BJ)": 9.02, "CCSD(T)": 9.13}, {"member": "e⁻ + SbMe2(NHMe) → SbMe(NHMe)⁺ + CH3 + 2 e⁻", "ωB97M-V": 9.02, "PBE0-D3(BJ)": 8.94, "r²SCAN-D4": 8.77, "B2GP-PLYP-D3(BJ)": 8.85, "CCSD(T)": 8.96}], "agreement": {"margin": 0.05, "all methods": {"on_each_member's_sign": {"agree": 8, "disagree": 0}, "on_each_pair's_order": {"agree": 26, "disagree": 0, "too_close_to_tell": 2}}, "PBE0-D3(BJ) against ωB97M-V": {"on_each_member's_sign": {"agree": 8, "disagree": 0}, "on_each_pair's_order": {"agree": 27, "disagree": 0, "too_close_to_tell": 1}, "mean_difference": -0.0312, "mean_absolute_difference_as_percent_of_the_mean_size": 0.6, "mean_absolute_difference_in_changes_between_members_as_percent_of_their_mean_size": 15.1}, "r²SCAN-D4 against ωB97M-V": {"on_each_member's_sign": {"agree": 8, "disagree": 0}, "on_each_pair's_order": {"agree": 28, "disagree": 0}, "mean_difference": -0.166, "mean_absolute_difference_as_percent_of_the_mean_size": 1.8, "mean_absolute_difference_in_changes_between_members_as_percent_of_their_mean_size": 11.7}, "B2GP-PLYP-D3(BJ) against ωB97M-V": {"on_each_member's_sign": {"agree": 8, "disagree": 0}, "on_each_pair's_order": {"agree": 28, "disagree": 0}, "mean_difference": -0.104, "mean_absolute_difference_as_percent_of_the_mean_size": 1.1, "mean_absolute_difference_in_changes_between_members_as_percent_of_their_mean_size": 8.6}, "CCSD(T) against ωB97M-V": {"on_each_member's_sign": {"agree": 8, "disagree": 0}, "on_each_pair's_order": {"agree": 27, "disagree": 0, "too_close_to_tell": 1}, "mean_difference": 0.035, "mean_absolute_difference_as_percent_of_the_mean_size": 0.6, "mean_absolute_difference_in_changes_between_members_as_percent_of_their_mean_size": 11.9}}}, {"quantity": "the threshold at 0 K of dissociative attachment, with the electron on what remains, in eV", "methods_and_checks": ["A threshold is the least energy that an electron has to bring for the parts at rest, with no barrier or resonance calculated, and a negative one means that the step gives out energy. Single points in PySCF, in a triple-zeta basis with diffuse functions (quadruple zeta for CCSD(T)), on ωB97X-D3(BJ) structures, with a shared spin–orbit shift and, unless the value is vertical, zero-point energy. A member may never have been made. Each ion has the lowest form that any start reached. Other isomers weren't searched for, and may lie lower. Thresholds of attachment aren't checked against measurements."], "members": [{"member": "e⁻ + BMe2(NHMe) → BMe(NHMe)⁻ + CH3", "ωB97M-V": 4.39, "PBE0-D3(BJ)": 4.31, "r²SCAN-D4": 4.11, "B2GP-PLYP-D3(BJ)": 4.28, "CCSD(T)": 4.19}, {"member": "e⁻ + AlMe2(NHMe) → AlMe(NHMe)⁻ + CH3", "ωB97M-V": 2.65, "PBE0-D3(BJ)": 2.54, "r²SCAN-D4": 2.46, "B2GP-PLYP-D3(BJ)": 2.6, "CCSD(T)": 2.53}, {"member": "e⁻ + GaMe2(NHMe) → GaMe(NHMe)⁻ + CH3", "ωB97M-V": 2.06, "PBE0-D3(BJ)": 2.06, "r²SCAN-D4": 1.89, "B2GP-PLYP-D3(BJ)": 2.07, "CCSD(T)": 2.06}, {"member": "e⁻ + InMe2(NHMe) → InMe(NHMe)⁻ + CH3", "ωB97M-V": 1.23, "PBE0-D3(BJ)": 1.18, "r²SCAN-D4": 0.97, "B2GP-PLYP-D3(BJ)": 1.13, "CCSD(T)": 1.15}, {"member": "e⁻ + PMe2(NHMe) → PMe(NHMe)⁻ + CH3", "ωB97M-V": 2.57, "PBE0-D3(BJ)": 2.55, "r²SCAN-D4": 2.37, "B2GP-PLYP-D3(BJ)": 2.51, "CCSD(T)": 2.49}, {"member": "e⁻ + AsMe2(NHMe) → AsMe(NHMe)⁻ + CH3", "ωB97M-V": 2.0, "PBE0-D3(BJ)": 2.01, "r²SCAN-D4": 1.84, "B2GP-PLYP-D3(BJ)": 1.97, "CCSD(T)": 1.95}, {"member": "e⁻ + SbMe2(NHMe) → SbMe(NHMe)⁻ + CH3", "ωB97M-V": 1.58, "PBE0-D3(BJ)": 1.59, "r²SCAN-D4": 1.44, "B2GP-PLYP-D3(BJ)": 1.56, "CCSD(T)": 1.52}], "agreement": {"margin": 0.05, "all methods": {"on_each_member's_sign": {"agree": 7, "disagree": 0}, "on_each_pair's_order": {"agree": 19, "disagree": 0, "too_close_to_tell": 2}}, "PBE0-D3(BJ) against ωB97M-V": {"on_each_member's_sign": {"agree": 7, "disagree": 0}, "on_each_pair's_order": {"agree": 19, "disagree": 0, "too_close_to_tell": 2}, "mean_difference": -0.0343, "mean_absolute_difference_as_percent_of_the_mean_size": 1.7, "mean_absolute_difference_in_changes_between_members_as_percent_of_their_mean_size": 4.8}, "r²SCAN-D4 against ωB97M-V": {"on_each_member's_sign": {"agree": 7, "disagree": 0}, "on_each_pair's_order": {"agree": 20, "disagree": 0, "too_close_to_tell": 1}, "mean_difference": -0.2, "mean_absolute_difference_as_percent_of_the_mean_size": 8.5, "mean_absolute_difference_in_changes_between_members_as_percent_of_their_mean_size": 5.3}, "B2GP-PLYP-D3(BJ) against ωB97M-V": {"on_each_member's_sign": {"agree": 7, "disagree": 0}, "on_each_pair's_order": {"agree": 21, "disagree": 0}, "mean_difference": -0.0514, "mean_absolute_difference_as_percent_of_the_mean_size": 2.3, "mean_absolute_difference_in_changes_between_members_as_percent_of_their_mean_size": 4.5}, "CCSD(T) against ωB97M-V": {"on_each_member's_sign": {"agree": 7, "disagree": 0}, "on_each_pair's_order": {"agree": 20, "disagree": 0, "too_close_to_tell": 1}, "mean_difference": -0.0843, "mean_absolute_difference_as_percent_of_the_mean_size": 3.6, "mean_absolute_difference_in_changes_between_members_as_percent_of_their_mean_size": 6.2}}}]}